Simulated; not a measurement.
{"formula": "Ra2Al2O5", "space_group": "Ima2", "property": "electric field gradients and quadrupole couplings", "method": {"name": "r²SCAN", "program": "dft", "known_error": "In our tests on 74 crystals, 83 quadrupole couplings of various elements lay typically 10% from the measured ones, and within 25% four times in five, though small ones can be far off."}, "notes": ["The gradients are for atoms at rest. Vzz is the tensor's principal value of largest size. A coupling is the size of eQVzz/h, for the isotope's tabulated quadrupole moment Q (Stone, IAEA, INDC(NDS)-0833, 2021). A site's number counts its element's sites in the structure's order.", "We haven't compared a gradient at Ra with measurement, so the known error doesn't cover it.", "The values leave out spin–orbit coupling.", "The remaining notes are on the crystal's structure and ground state.", "Nearly all the compounds of Ra from which the hull is built are copies of like elements' compounds, so a missing competing phase is likelier than usual.", "The gap in r²SCAN is typically 20 to 30% too narrow, by our tests."], "caution": "Some of these results are doubtful; see the notes after them.", "values": {"sites": {"Ra": {"Vzz_1e21_V_per_m2": 43.2, "asymmetry": 0.17}, "Al1": {"Vzz_1e21_V_per_m2": -1.82, "asymmetry": 0.2, "Vzz_axis": "along b", "isotope": "27Al", "quadrupole_coupling_size_MHz": 6.46, "highest_NQR_line_MHz": 1.92}, "Al2": {"Vzz_1e21_V_per_m2": -2.78, "asymmetry": 0.81, "Vzz_axis": "along a", "isotope": "27Al", "quadrupole_coupling_size_MHz": 9.87, "highest_NQR_line_MHz": 2.69}, "O1": {"Vzz_1e21_V_per_m2": 4.72, "asymmetry": 0.97, "isotope": "17O", "quadrupole_coupling_size_MHz": 2.92, "highest_NQR_line_MHz": 0.777}, "O2": {"Vzz_1e21_V_per_m2": 6.77, "asymmetry": 0.27, "isotope": "17O", "quadrupole_coupling_size_MHz": 4.19, "highest_NQR_line_MHz": 1.24}, "O3": {"Vzz_1e21_V_per_m2": 7.09, "asymmetry": 0.03, "isotope": "17O", "quadrupole_coupling_size_MHz": 4.39, "highest_NQR_line_MHz": 1.32}}}, "structure": {"cell": {"a": 14.656, "b": 6.085, "c": 5.891}, "sites": [["Ra", "8c", 0.12, 0.0145, 0], ["Al", "4a", 0, 0, 0.5246], ["Al", "4b", 0.25, 0.586, -0.0059], ["O", "4b", 0.25, 0.7467, 0.2459], ["O", "8c", 0.0066, 0.7349, 0.2269], ["O", "8c", 0.1392, 0.0329, 0.4898]], "relaxed_in": "r²SCAN", "starting_structure": "a guess, made by putting other elements into a known structure and scaling its cell"}, "ground_state": {"method": "r²SCAN", "program": "dft", "energy_above_hull_meV_per_atom": 210, "magnetic_order": "none"}, "notes_on_the_results": {"notes": ["By Löwdin's projections, Al1's p orbital along the axis of Vzz holds 0.42 electrons, and the two across it 0.41 each on average; Al2's p orbital along the axis of Vzz holds 0.45 electrons, and the two across it 0.42 each on average. These counts move charge from anions to cations, so they compare only between sites with like neighbours, and to about 0.03 electron. In our tests an imbalance of under 0.2 electron followed the gradient poorly.", "Where the asymmetry is near 1, Vzz's sign and axis say little.", "The remaining notes are on the crystal's structure and ground state.", "The crystal's relaxation moved far from the starting structure."]}, "run_times": {"this_property": ["r²SCAN single point with electric field gradients (18 atoms, 147 k-points): 37 s on 4 vCPUs (Intel Xeon).", "r²SCAN single point (18 atoms, 147 k-points): 89 s on 4 vCPUs (Intel Xeon).", "Together these used 8.4 vCPU-minutes."]}}